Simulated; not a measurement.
{"property": "core-level binding energies and their shifts (XPS)", "surface": "α-cristobalite SiO₂(101) with 4.9 single silanols per nm²", "species": "What this step leaves on the surface.", "step": "Later ligand exchange, on α-cristobalite SiO₂(101) with 4.9 single silanols per nm²: first Hf(NEtMe)₄ binds at O–H and loses NEtMe as HNEtMe; and in this step the grafted group loses NEtMe as HNEtMe to another O–H", "equation": "O–H* + O–Hf(NEtMe)₃* → (O)₂Hf(NEtMe)₂* + HNEtMe", "notation": "A star marks what is bound to the surface. The atoms before a grafted atom count the surface's hydrogens that its ligands have taken, and it may be bonded to more. NEtMe is ethylmethylamido.", "molecules": ["Hf(NEtMe)₄, tetrakis(ethylmethylamido)hafnium (TEMAH)", "HNEtMe, ethylmethylamine"], "structure_from": "r²SCAN+rVV10 in our DFT code relaxed it, after a search with a learned potential. Nothing here shows that the step occurs, and the product may have lower forms.", "series": ["Core levels after a step on several surfaces: first Hf(NEtMe)₄ binds at X–H and loses NEtMe as HNEtMe; and in this step the grafted group loses NEtMe as HNEtMe to another X–H, changing the surface", "Core levels after a step on α-cristobalite SiO₂(101) with 4.9 single silanols per nm²: first HfL₄ binds at O–H and loses L as HL; and in this step the grafted group loses L as HL to another O–H, changing the ligand L", "Core levels after a step on α-cristobalite SiO₂(101) with 4.9 single silanols per nm²: Hf(NEtMe)₄ loses one NEtMe after another, the first as it arrives from the gas, changing the number of ligands already lost"], "slab": "The slab was cut from the bulk crystal, with two sheets of tetrahedra. Its lowest layers are held at the bulk's places, and their cut bonds are capped with H. Its top was annealed with the learned potential PET-MAD-S 1.6, and r²SCAN+rVV10 then chose among several forms. Here its cell has 64 O, 32 Si, 30 H, Hf, 6 C and 2 N in all, on 1.63 nm², which makes 0.61 of the added species per nm².", "definition": "A binding energy is the energy that takes one electron out of that atom's core shell, with the other electrons relaxed and the nuclei held, as in the main line of an X-ray photoelectron spectrum (XPS). It counts from the clean face's vacuum level, with the substrate's own lines held where they are on the clean face, as spectra are aligned in practice. A measured spectrum counts from the sample's Fermi level, and so lies several eV lower, so it's the distances between the lines here, the substrate's included, that compare with one. A shift is this line less the other, so that a positive one is a higher binding energy. Its initial-state part is the change in the depth of the shell's Kohn–Sham level without a hole, and its final-state part is the rest, which is negative where the hole is better screened. Satellites, multiplets and vibrations are left out.", "method": "Plane-wave PAW DFT in VASP 6.6.1, in r²SCAN, HSE06 and PBEsol, all on that one structure, with a cutoff of 450 eV, real-space projectors, Gaussian smearing of 0.05 eV, the Γ point, and the Coulomb kernel cut off across the vacuum. The PAW files are O, Si_GW, H, Hf_sv_GW, C and N_GW. Each energy is the difference of two self-consistent total energies, with and without the hole (ΔSCF). The hole is spherical and has no spin, and the rest of the core is frozen. The runs have no spin. The electron leaves the slab. Our own classical correction turns the thin slab, with a hole in every cell, into a thick solid with one hole. It treats the hole as a charge in a layered dielectric (after Komsa and Pasquarello, Phys. Rev. Lett. 110, 095505, 2013), whose permittivity is the slab's own answer to a field in r²SCAN. With a hole the bands' fillings are held, with few or no empty bands, so VASP's warnings of too few bands and of their order are expected. The energy is minimised until a step gains under 3 meV, or for at most 16 steps (twice, if those still gain over 30), in PBEsol from the ground state's orbitals, and then in each other functional from the last one's. That aims at the state which grows out of the ground state, though where the hole pulls an empty level down, electrons can drift into it. Charges are Bader's, from critic2, and count the hole's own. They're only a rough guide to a shift, since a hole makes its atom's basin swell, and the border between two atoms of one element moves easily. So a species' gain of Bader electrons overstates what the hole draws from the slab, most of all where its atom is bonded to the surface. A bond here is a distance within about 0.4 Å of the sum of two covalent radii.", "scale": "The calculation gives only differences, so each functional is made to match one measured line of each element, which no shift depends on: Hf 4f7/2 at 14.2 eV from the Fermi level in hafnium (as given by the X-Ray Data Booklet), with HSE06 made to match r²SCAN on HfCl4 gas instead; N 1s at 405.52 eV in NH3 gas (as given by Jana and Herbert, 2023); C 1s at 290.84 eV in CH4 gas (as given by Wang and Chong, 2025); O 1s at 539.9 eV in H2O gas (as given by Ozaki et al., 2016); Si 2p3/2 at 107.1 eV in SiH4 gas (our estimate from the 107.3 eV that Ozaki et al., 2016 give for Si 2p, which we take for the doublet's centre). ", "known_errors": "Our lab check was on OH, water and small molecules on oxides, half of them on TiO₂. r²SCAN missed 14 measured shifts between two lines of one element in one sample by 0.30 eV on average, or 11% of their mean size (HSE06 by 0.31 eV and PBEsol by 0.29 eV), and by 1.1 at most, and had the right sign in 14 of the 14 of 0.2 eV or more. It missed 4 distances between lines of unlike elements by 0.34 eV on average, or 0.16% (HSE06 by 0.26 eV and PBEsol by 0.53 eV), and by 0.5 at most. That met our own marks. It had no case like this one, with such a species on this sort of substrate, so these values' errors may be larger. A transition metal's own line in a compound is less sure: r²SCAN missed 6 measured shifts of Ti, Cr, Fe and Co between gases by 0.45 eV on average, or 18% (HSE06 by 0.30 eV). The scale of Hf is set in a metallic crystal, and carries over to other materials less well. On such scales r²SCAN's binding energies of gases were off from measurements by -0.1 to +0.1 eV for Sn, -1.2 to -0.3 eV for Ti, -1.1 to -0.3 eV for Cr, +0.3 to +0.4 eV for Fe and +0.2 to +0.9 eV for Co (at most 0.3%), and no other element was tested. A distance between such a line and another element's has that error too, and shifts between like compounds should be surer. On the molecules by which we chose the PAW files, r²SCAN's shifts differed on average from those of all-electron PySCF, whose whole core relaxes, by 0.04 eV for Hf (2%; 3 molecules; 0.25 eV in the final-state part alone), 0.04 eV for N (1%; 8 molecules; 0.02 eV in the final-state part alone), 0.05 eV for C (1%; 10 molecules; 0.03 eV in the final-state part alone), 0.03 eV for O (2%; 8 molecules; 0.05 eV in the final-state part alone) and 0.18 eV for Si (7%; 6 molecules; 0.11 eV in the final-state part alone). In tests on a few insulators and semiconductors, a line moved by 0.03 eV on average and 0.16 at most with the holes twice as far apart, at the same coverage (21 holes, in PBEsol); by 0.03 eV on average and 0.10 at most with a thicker slab (9 holes, in PBEsol); by 0.01 eV on average and 0.08 at most with a finer k-mesh (15 holes, in PBEsol); by 0.03 eV on average and 0.13 at most with a cutoff of 600 eV and exact projectors (9 holes, in r²SCAN). Between our thin slabs of one compound, the distance of the substrate's own lines from each other varies by up to about 0.4 eV (0.7 in SrTiO₃). No shift of a surface species from a free molecule was checked against measurements, and such a one also has the error of the face's vacuum level. The lines are for this coverage, and include the field of the species in the other cells. In three PBEsol tests outside metals, a quarter of the coverage moved a line by 0.14 to 0.37 eV, or 14 to 27% of the species' change to the vacuum level. A line also depends on its structure: bonds 0.02 Å shorter moved one molecule's Hf 4f by 0.22 eV.", "substrate": {"about": "Its own lines are of a hole on one atom near the clean slab's middle, which is only 4 Å under its outermost atoms, moved by their initial-state shifts to the mean of that element's atoms there.", "binding_energy_eV": {"Si 2p3/2": {"r²SCAN": 108.64, "HSE06": 108.69, "PBEsol": 108.4}, "O 1s": {"r²SCAN": 537.97, "HSE06": 537.95, "PBEsol": 537.94}}, "electronic_permittivity_in_the_slab's_middle_in_r²SCAN": 2.2, "change_of_the_vacuum_level_from_the_clean_face's_in_r²SCAN_eV": -0.61}, "lines": [{"line": "Hf 4f7/2", "atom": "Hf1", "which_is": "Hf in C6H16HfN2, bonded to 2 N, and to 2 O of the surface", "atoms_like_it_with_itself": 1, "bond_lengths_ang": {"N": [2.01, 2.07], "surface O": [1.95, 1.96]}, "height_over_the_clean_face's_outermost_heavy_atom_ang": 0.8, "binding_energy_eV": {"r²SCAN": 21.77, "HSE06": 21.78, "PBEsol": 21.46}, "shifts": [{"from": "free Hf(NEtMe)4's Hf bonded to 4 N", "eV": {"r²SCAN": 1.63, "HSE06": 1.66, "PBEsol": 1.6}, "initial-state_part_in_r²SCAN_eV": 1.84, "final-state_part_in_r²SCAN_eV": -0.21}], "in_r²SCAN": {"bader_charge_without_and_with_the_hole_e": [2.46, 2.53], "species'_gain_of_bader_electrons_with_the_hole": 0.37, "correction_for_the_hole's_images_already_included_eV": 2.2}}, {"line": "N 1s", "atom": "N2", "which_is": "N in C6H16HfN2, bonded to 2 C and Hf", "atoms_like_it_with_itself": 2, "bond_lengths_ang": {"C": [1.45, 1.46], "Hf": [2.01]}, "height_over_the_clean_face's_outermost_heavy_atom_ang": 2.4, "binding_energy_eV": {"r²SCAN": 403.38, "HSE06": 403.44, "PBEsol": 403.54}, "shifts": [{"from": "free Hf(NEtMe)4's N bonded to 2 C and Hf", "eV": {"r²SCAN": 0.63, "HSE06": 0.63, "PBEsol": 0.6}, "initial-state_part_in_r²SCAN_eV": 1.05, "final-state_part_in_r²SCAN_eV": -0.42}], "in_r²SCAN": {"bader_charge_without_and_with_the_hole_e": [-1.33, -1.2], "species'_gain_of_bader_electrons_with_the_hole": 0.16, "range_of_the_like_atoms'_initial-state_shifts_from_this_one_eV": [0.0, 0.19], "correction_for_the_hole's_images_already_included_eV": 2.28}}, {"line": "C 1s", "atom": "C3", "which_is": "C in C6H16HfN2, bonded to 2 H, N and C", "atoms_like_it_with_itself": 2, "bond_lengths_ang": {"H": [1.1, 1.1], "N": [1.45], "C": [1.52]}, "height_over_the_clean_face's_outermost_heavy_atom_ang": 3.0, "binding_energy_eV": {"r²SCAN": 291.16, "HSE06": 291.2, "PBEsol": 291.16}, "shifts": [{"from": "free Hf(NEtMe)4's C bonded to 2 H, N and C", "eV": {"r²SCAN": 0.34, "HSE06": 0.34, "PBEsol": 0.33}, "initial-state_part_in_r²SCAN_eV": 0.76, "final-state_part_in_r²SCAN_eV": -0.42}], "in_r²SCAN": {"bader_charge_without_and_with_the_hole_e": [0.41, -0.75], "species'_gain_of_bader_electrons_with_the_hole": 0.11, "range_of_the_like_atoms'_initial-state_shifts_from_this_one_eV": [0.0, 0.16], "correction_for_the_hole's_images_already_included_eV": 2.32}}, {"line": "C 1s", "atom": "C4", "which_is": "C in C6H16HfN2, bonded to 3 H and N", "atoms_like_it_with_itself": 2, "bond_lengths_ang": {"H": [1.09, 1.1, 1.1], "N": [1.46]}, "height_over_the_clean_face's_outermost_heavy_atom_ang": 3.0, "binding_energy_eV": {"r²SCAN": 291.21, "HSE06": 291.24, "PBEsol": 291.18}, "shifts": [{"from": "free Hf(NEtMe)4's C bonded to 3 H and N (the mean of 4 such atoms, at 290.79 eV in r²SCAN, which lie from 290.73 to 290.92)", "eV": {"r²SCAN": 0.42, "HSE06": 0.43, "PBEsol": 0.42}, "initial-state_part_in_r²SCAN_eV": 0.74, "final-state_part_in_r²SCAN_eV": -0.32}], "in_r²SCAN": {"bader_charge_without_and_with_the_hole_e": [0.33, -0.76], "species'_gain_of_bader_electrons_with_the_hole": 0.11, "range_of_the_like_atoms'_initial-state_shifts_from_this_one_eV": [0.0, 0.19], "correction_for_the_hole's_images_already_included_eV": 2.33}}, {"line": "C 1s", "atom": "C5", "which_is": "C in C6H16HfN2, bonded to 3 H and C", "atoms_like_it_with_itself": 2, "bond_lengths_ang": {"H": [1.09, 1.09, 1.09], "C": [1.52]}, "height_over_the_clean_face's_outermost_heavy_atom_ang": 1.6, "binding_energy_eV": {"r²SCAN": 290.14, "HSE06": 290.16, "PBEsol": 290.11}, "shifts": [{"from": "free Hf(NEtMe)4's C bonded to 3 H and C", "eV": {"r²SCAN": 0.03, "HSE06": 0.04, "PBEsol": 0.0}, "initial-state_part_in_r²SCAN_eV": 0.61, "final-state_part_in_r²SCAN_eV": -0.58}], "in_r²SCAN": {"bader_charge_without_and_with_the_hole_e": [0.0, -1.09], "species'_gain_of_bader_electrons_with_the_hole": 0.08, "range_of_the_like_atoms'_initial-state_shifts_from_this_one_eV": [0.0, 0.17], "correction_for_the_hole's_images_already_included_eV": 2.21}}, {"line": "O 1s", "atom": "O6", "which_is": "surface O bonded to Si, and to Hf of the species", "atoms_like_it_with_itself": 2, "bond_lengths_ang": {"Si": [1.61], "species Hf": [1.96]}, "height_over_the_clean_face's_outermost_heavy_atom_ang": 0.0, "binding_energy_eV": {"r²SCAN": 536.96, "HSE06": 536.96, "PBEsol": 537.0}, "shifts": [{"from": "the substrate's own line", "eV": {"r²SCAN": -1.01, "HSE06": -0.99, "PBEsol": -0.94}, "initial-state_part_in_r²SCAN_eV": -0.4, "final-state_part_in_r²SCAN_eV": -0.61}], "in_r²SCAN": {"bader_charge_without_and_with_the_hole_e": [-1.46, -0.83], "range_of_the_like_atoms'_initial-state_shifts_from_this_one_eV": [0.0, 0.12], "correction_for_the_hole's_images_already_included_eV": 2.11}}], "agreement_of_the_functionals": {"shifts_whose_sign_they_agree_on": 5, "shifts_whose_sign_they_disagree_on": 0, "other_shifts_within_0.1_eV_of_zero_in_one_or_more": 1, "their_mean_span": "0.04 eV, or 5% of the shifts' mean size"}, "clean_face's_top_atoms'_binding_energies_in_r²SCAN_eV": ["O bonded to H and Si, 0.3 Å deep: 538.52", "O bonded to 2 Si, 1.3 Å deep: 538.13", "O bonded to 2 Si, 1.9 Å deep: 538.04", "O bonded to 2 Si, 2.9 Å deep: 537.98"], "structure": {"about": "In Å, with z along the outward normal. The atoms with lines are numbered, and the rest of the species and the slab's nearest atoms follow.", "cell_ang": [[12.857, 0.0, 0.0], [-2.052, 12.692, 0.0], [0.0, 0.0, 23.0]], "atoms": ["Hf1 0.00 0.00 0.00", "N2 1.26 -0.08 1.56", "C3 1.91 -1.23 2.17", "C4 1.71 1.17 2.15", "C5 -4.19 -1.12 0.74", "O6 0.20 1.78 -0.79", "C -2.68 -1.25 0.87", "N -1.93 0.01 0.74", "C -2.17 0.92 1.86", "H -4.48 -0.73 -0.23", "H -4.61 -0.46 1.51", "H -4.66 -2.10 0.86", "H -2.44 -1.72 1.84", "H -2.32 -1.94 0.10", "H -1.49 1.78 1.79", "H -1.99 0.43 2.83", "H -3.19 1.32 1.86", "C 1.40 -2.55 1.63", "H 1.86 -3.38 2.16", "H 1.62 -2.66 0.57", "H 0.31 -2.64 1.77", "H 3.00 -1.16 2.01", "H 1.75 -1.19 3.26", "H 2.80 1.29 2.04", "H 1.48 1.21 3.22", "H 1.24 2.03 1.67", "Si 0.37 2.52 -2.20", "H -2.79 0.98 -0.47", "O 0.17 -1.52 -1.21", "H 3.86 -2.33 -0.74", "O 0.58 1.40 -3.36", "O -0.97 3.36 -2.57", "O 1.62 3.55 -2.15", "O -3.28 1.55 -1.14", "O -3.80 -2.87 -2.15", "O 3.93 -1.37 -0.74", "O -5.02 0.49 -2.93", "Si -3.48 0.88 -2.59", "O -2.65 -0.52 -2.67", "O -5.42 -4.56 -0.80", "Si -2.80 -2.06 -3.13", "O 1.03 -3.62 -2.62", "O -1.33 -2.71 -3.05", "O 2.72 0.16 -2.54", "Si 0.17 -2.26 -2.64", "Si -5.08 -3.85 -2.23"]}, "run_times": ["the ground state of a slab in VASP, in PBEsol and then r²SCAN and then HSE06, with its answer to a field (135 atoms): 1,384 s on 16 vCPUs (Intel Xeon).", "a core hole of a slab in VASP, in PBEsol and then r²SCAN and then HSE06, 6 runs (135 atoms): 865 to 1,332 s each on 16 vCPUs (AMD EPYC)."]}